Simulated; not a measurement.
{"formula": "FeIr", "space_group": "Pm-3m", "property": "relaxed structure and formation energy", "method": {"name": "r²SCAN", "program": "our DFT code", "known_error": "On magnetic metals in our tests, it missed measured formation enthalpies by 0.08 eV per atom and volumes by 2% on average. Its competing phases and elements may have used one too. Put on one zero, their energies agreed within 0.13 meV per atom in nine of ten, but about one magnetic run in fifty ended in another state."}, "notes": ["A learned potential took the relaxation's first steps, and DFT finished it. No distortion of lower symmetry was looked for, except any that an order of spins or orbitals brings, so the crystal may be unstable against one.", "The values with spin–orbit coupling rest on a further run, with no atom moved and the spins started along c. All the others leave it out. In our tests on six compounds, our DFT code and VASP differed by 0.01 eV per atom on average in the coupling's effect on the formation energy.", "The hull is built from a list of measured and predicted phases of these elements, in the same method. Most of those were relaxed by a learned potential and then loosely by DFT, which in a few left the potential's cell as it was.", "In our tests the cohesive energies of 22 transition metals missed by 0.4 eV per atom on average, and a compound carries its elements' errors in proportion.", "The states at the Fermi level are averaged over about 0.1 eV.", "The formation energy is relative to ferromagnetic bcc Fe and fcc Ir.", "r²SCAN puts the magnetic metals Cr, Fe and Co too low in energy beside many of their compounds, so one that has been made can seem unstable, most of all where that element is among its competing phases. In our tests, the formation energies of CoSb, Co₂P, Zr₂Co, HfCo₂, FeGe, FeSi and Cr₃Si lay about 0.1 to 0.2 eV per atom above measured ones, but those of Pt's alloys with Cr or Fe (CrPt₃, FePt, FePt₃ and Fe₃Pt) lay about as far below.", "r²SCAN can give a metal moments that are too large, or that the real one lacks, and can choose the wrong order."], "structure": {"cell": {"a": 2.99}, "sites": [["Fe", "1a", 0, 0, 0], ["Ir", "1b", 0.5, 0.5, 0.5]], "relaxed_in": "r²SCAN", "before_relaxation": {"source": "a calculated one from the Open Quantum Materials Database", "space_group": "Pmma", "cell": {"a": 4.211, "b": 2.68, "c": 4.5}, "sites": [["Fe", "2e", 0.25, 0, 0.1646], ["Ir", "2f", 0.25, 0.5, 0.6798]]}}, "values": {"formation_energy_eV_per_atom": -0.2, "energy_above_hull_meV_per_atom": 0, "cohesive_energy_eV_per_atom": 6.09, "band_gap_eV": 0.0, "states_at_fermi_level_per_eV_per_atom": 0.24, "unenhanced_sommerfeld_coefficient_mJ_per_K2_per_mol_of_atoms": 0.57, "density_g_per_cm3": 15.41, "volume_Å3_per_atom": 13.37, "magnetic_order": "antiferromagnetic", "kind_of_order_is_decided_in_this_method": true, "net_moment_μB_per_formula_unit": 0.0, "formation_energy_with_spin_orbit_eV_per_atom": -0.189, "band_gap_with_spin_orbit_eV": 0.0, "states_at_fermi_level_with_spin_orbit_per_eV_per_atom": 0.26, "dimensions_of_bonding": 3, "is_polar": false, "nearest_neighbours_Å": {"Fe–Ir": 2.59}, "neighbours": {"Fe": "8 Ir at 2.59 Å and 6 Fe at 2.99 Å", "Ir": "8 Fe at 2.59 Å and 6 Ir at 2.99 Å"}, "lowest_mixture_of_other_formulas": [{"formula": "Fe9Ir7", "space_group": "Pm-3m", "share_of_atoms": 0.8, "formation_energy_eV_per_atom": -0.153, "structure_is_by_analogy": true}, {"formula": "FeIr3", "space_group": "I4/mmm", "share_of_atoms": 0.2, "formation_energy_eV_per_atom": -0.099, "structure_is_from": "the Materials Project"}], "energy_above_that_mixture_meV_per_atom": -58}, "notes_on_the_results": {"notes": ["The crystal's relaxation began in space group Pmma with 4 atoms in the primitive cell, and ended within 0.03 Å of the higher symmetry of space group Pm-3m.", "Learned potentials relaxed some other structures of this formula and put them higher, and DFT didn't calculate them. The nearest are in space groups R-3m and P-6m2, and are estimated to lie about 130 and 175 meV per atom higher.", "The relaxed crystal is itself among the listed phases, one built by analogy with a form of FeRh.", "It has no gap, as the valence and conduction bands overlap, by at least 0.68 eV.", "With spin–orbit coupling it has no gap, as the valence and conduction bands overlap by at least 0.47 eV. Without it there is none, as they overlap by at least 0.68 eV. The two overlaps come from different k-points, so a change in them needn't all be the coupling's."]}, "run_times": {"relaxation_and_ground_state": ["The learned potential PET-OMat, first guess at the structure, which DFT may not use (4 atoms): 8 s on 4 vCPUs (Intel Xeon).", "Our DFT code, r²SCAN single point, 17 runs: from 7 s (4 atoms, 784 k-points, light settings) to 25 s (4 atoms, 16×16×16 k-mesh, spin-polarised) on 4 vCPUs (AMD EPYC), summing to 3.3 min.", "Our DFT code, r²SCAN single point, 3 runs (spin-polarised, light settings): from 7 s (8 atoms, 400 k-points) to 12 s (8 atoms, 480 k-points) on 16 vCPUs (AMD EPYC), summing to 29 s.", "Our DFT code, r²SCAN relaxation, 8 runs (spin-polarised): from 10 s (4 atoms, 648 k-points, 5 steps) to 20 s (8 atoms, 810 k-points, 5 steps) on 16 vCPUs (AMD EPYC), summing to 1.9 min.", "Our DFT code, r²SCAN single point (4 atoms, 784 k-points, spin-polarised, light settings): 15 s on 4 vCPUs (AMD EPYC).", "Our DFT code, r²SCAN single point with band energies, 2 runs (4 atoms, 16×16×16 k-mesh, spin-polarised): 13 s (bands at 349 k-points) and 17 s (bands at 1,063 k-points) on 16 vCPUs (AMD EPYC).", "Our DFT code, r²SCAN single point with band energies (4 atoms, 16×16×16 k-mesh, bands at 10 k-points, spin-polarised): 23 s on 4 vCPUs (AMD EPYC).", "Our DFT code, r²SCAN single point with density of states (4 atoms, 14×14×14 k-mesh, spin-polarised): 26 s on 4 vCPUs (AMD EPYC).", "Our DFT code, r²SCAN+SOC single point with density of states (4 atoms, 14×14×14 k-mesh): 1.8 min on 16 vCPUs (AMD EPYC).", "Our DFT code, r²SCAN+SOC single point with band energies (4 atoms, 14×14×14 k-mesh, bands at 9 k-points): 1.8 min on 16 vCPUs (AMD EPYC).", "Together these used 2.0 vCPU-hours."]}}